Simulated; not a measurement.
{"formula": "In3Ga2Sn4", "space_group": "C2/c", "property": "electric field gradients and quadrupole couplings", "method": {"name": "r²SCAN", "program": "dft", "known_error": "In our tests on 74 crystals, 83 quadrupole couplings of various elements lay typically 10% from the measured ones, and within 25% four times in five, though small ones can be far off."}, "notes": ["The gradients are for atoms at rest. Vzz is the tensor's principal value of largest size. A coupling is the size of eQVzz/h, for the isotope's tabulated quadrupole moment Q (Stone, IAEA, INDC(NDS)-0833, 2021). A site's number counts its element's sites in the structure's order.", "Spin–orbit coupling is left out, which can move the gradients at and beside In and Sn. In our tests it moved some heavy elements' by next to nothing, and Bi's in Bi₂Se₃ by over half.", "The remaining notes are on the crystal's structure and ground state.", "r²SCAN puts grey tin, the reference for Sn, about 0.1 eV per atom too far below white tin, the metal (against the real difference in Mehl et al., arXiv:2010.07168). So a metal's formation energy can be about 0.1 eV too high for each Sn atom, as our fit to measured intermetallics also finds, with a wide scatter. That changes its energy above the hull only where elemental Sn is a competing phase."], "caution": "Some of these results are doubtful; see the notes after them.", "values": {"sites": {"In1": {"Vzz_1e21_V_per_m2": null}, "In2": {"Vzz_1e21_V_per_m2": -7.4, "asymmetry": 0.28, "isotope": "115In", "quadrupole_coupling_size_MHz": 138, "highest_NQR_line_MHz": 22.9}, "Ga": {"Vzz_1e21_V_per_m2": -4.06, "asymmetry": 0.77, "Vzz_axis": "towards a neighbouring Sn", "isotope": "69Ga", "quadrupole_coupling_size_MHz": 16.8, "highest_NQR_line_MHz": 9.18}, "Sn1": {"Vzz_1e21_V_per_m2": -13.7, "asymmetry": 0.3}, "Sn2": {"Vzz_1e21_V_per_m2": -10.3, "asymmetry": 0.8}}}, "structure": {"cell": {"a": 13.71, "b": 11.532, "c": 6.788, "beta": 117.33}, "sites": [["In", "4e", 0, -0.0381, 0.25], ["In", "8f", 0.0758, 0.4007, 0.0722], ["Ga", "8f", 0.2645, 0.1191, 0.4761], ["Sn", "8f", 0.0797, 0.202, 0.4989], ["Sn", "8f", 0.2401, 0.1242, 0.0494]], "relaxed_in": "r²SCAN", "starting_structure": "a calculated one from the Alexandria database"}, "ground_state": {"method": "r²SCAN", "program": "dft", "energy_above_hull_meV_per_atom": 101, "magnetic_order": "none"}, "notes_on_the_results": {"notes": ["In 10²¹ V/m², Vzz comes out as +1.09 (asymmetry 0.21) at In1. That isn't given as a value, since it changes much with the k-points.", "By Löwdin's projections, Ga's p orbital along the axis of Vzz holds 0.73 electrons, and the two across it 0.63 each on average. These counts move charge from anions to cations, so they compare only between sites with like neighbours, and to about 0.03 electron. In our tests an imbalance of under 0.2 electron followed the gradient poorly.", "At In2, Sn1 and Sn2, a coarser mesh of k-points may change the gradient by up to a quarter, or by 0.04 × 10²¹ V/m² where it is small.", "The remaining notes are on the crystal's structure and ground state.", "The crystal's relaxation moved far from the starting structure."]}, "run_times": {"this_property": ["r²SCAN single point with electric field gradients, 2 runs (18 atoms): 33 s (180 k-points) and 62 s (486 k-points) on 16 vCPUs (Intel Xeon).", "r²SCAN single point (18 atoms, 180 k-points): 40 s on 16 vCPUs (Intel Xeon).", "Together these used 36 vCPU-minutes."]}}